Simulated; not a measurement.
{"material": "amorphous SiO₂/largely crystalline HfO₂ with an oxide layer of 50% Ca and 50% Y", "family": "dipole layers between amorphous silica and largely crystalline hafnia", "design": {"dopant": "Ca", "codopant": "Y", "share": 50}, "added_cations_1e14_per_cm2": {"Ca": 3.63, "Y": 3.63}, "method": "Learned potentials made this structure. NEP89 quenched the two films, and PET-MAD relaxed them, and then, with every mass set to 25 u, melted the middle of the stack at 5000 K, held it at 3200 K for 4.5 ps, cooled it to 1400 K in 9 ps and then to 100 K, and relaxed it. r²SCAN at 500 eV (PAW, Γ point, dipole correction) then relaxed it for up to 12 steps, towards 0.12 eV/Å. Atoms tagged 0 stayed where the potentials put them, and those tagged 2 moved as one body. The undoped stacks' and crystalline oxides' values were calculated beforehand in the DFT code, with the same PAW files. A threshold shift is the vacuum step of a blank, which is the same stack with a layer of HfO₂, less this stack's.", "check_against_measurements": "This method missed its check: for six elements, differences between mean shifts were 0.32 V off, where 0.25 was allowed and predicting no change gives 0.44. That supports a large change's direction, and not its size. The other quantities are unchecked. No measured shift was compared for Ca. Measured with Y alone, in other stacks: −0.14 V for 0.1 nm of its oxide, and −0.22 V for 0.7 nm (Zheng et al., IEEE Transactions on Electron Devices, 2022).", "limits": "There is no silicon channel, gate metal or fixed charge, and the layer was put at the interface by hand. The potentials have no explicit long-range electrostatics. PET-MAD's energies favour large dipoles more than r²SCAN's do, so it probably exaggerates differences between layers. The slab's free faces can set its gap. The melt's height is fixed by an assumed volume for each oxide, which the added thickness mostly repeats.", "note": "This is one small glass. Its step scatters from glass to glass by 0.6 to 1.2 V, depending on the layer, so only the mean of many is a prediction. A state's shares are as the DFT code divides it among the atoms, and another division would give other shares.", "zero_of_the_shifts": "The blank only adds HfO₂ to HfO₂, which should shift nothing, yet its vacuum step lies 0.26 ± 0.05 V from that of the stack with no layer, for an unknown cause. So the zero of these shifts is unsure by about that much, and those from the blank were mostly more negative than the measured ones.", "threshold_shift_of_all_cells_V": {"mean": -0.735, "standard_error": 0.08, "cells": 128, "mean_from_the_stack_with_no_layer": -0.47}, "r2SCAN": {"vacuum_step_hafnia_less_silica_eV": -0.333, "slab_gap_eV": 4.133, "highest_filled_state_shares": {"O": 0.94, "Si": 0.0, "Hf": 0.04, "Y": 0.02, "Ca": 0.0}, "lowest_empty_state_shares": {"O": 0.65, "Si": 0.15, "Hf": 0.03, "Y": 0.04, "Ca": 0.12}, "threshold_shift_V": -1.521, "largest_force_left_eV_per_angstrom": 0.162, "dopants": {"Ca": {"effective_coordination_number": 4.42, "oxygen_bond_angstrom": 2.293, "share_of_its_oxygens_on_Si": 0.82, "share_of_its_oxygens_on_Hf": 0.41}, "Y": {"effective_coordination_number": 5.47, "oxygen_bond_angstrom": 2.258, "share_of_its_oxygens_on_Si": 0.33, "share_of_its_oxygens_on_Hf": 0.83}}, "Si_O_Si_bridges": 40, "oxygens_on_one_Si": 16, "O_O_bonds": 0}, "structure_from_the_learned_potentials": {"cell_angstrom": [10.5, 10.5, 29.0], "elements": "O O O O O O O O O O Si O O Si O Si O Si Si Si O O Si O Si Si O O O O O O O O O Si Si Si Si O O O O Si Si Si Si O O O O O O Si O Si Si Si O Si Si O O O Si O O O O O O O Hf O O Hf O O O Hf Hf O Hf O Hf Hf Hf Hf O Hf O O Hf O O O Hf Hf Hf O O O O O O O O O O O O Hf Hf O Hf Hf O O O Hf O O Hf O O O O O Hf O O O O O O Hf O O Hf O O O O Hf Y O Ca O O Y Ca Y O Ca Ca O O O O O O Y", "tags": "000000101001100110010111001110000001011111110011010100101011101010111111111211222211112211212122112222211112221211221211111121212122122122112222111111111111111111", "positions_angstrom": [[5.554, 1.892, 6.256], [6.562, 4.452, 5.748], [10.26, 9.547, 7.694], [0.335, 1.472, 8.812], [4.855, 10.169, 7.621], [3.696, 0.195, 5.28], [1.443, 1.362, 14.867], [0.95, 10.071, 5.367], [9.808, 9.185, 12.603], [6.982, 8.707, 7.722], [5.445, 3.518, 6.55], [0.562, 3.283, 13.087], [5.284, 2.196, 10.552], [2.313, 3.588, 6.184], [0.058, 5.784, 7.959], [3.524, 7.284, 9.729], [2.305, 5.265, 12.798], [0.138, 5.9, 6.345], [1.889, 1.726, 8.416], [3.471, 9.474, 12.049], [4.656, 7.613, 8.526], [2.025, 7.158, 9.104], [1.138, 4.651, 13.797], [7.98, 3.785, 9.714], [2.177, 0.62, 5.74], [10.296, 10.442, 9.022], [0.631, 0.918, 12.257], [3.656, 0.574, 11.903], [7.481, 0.184, 11.748], [8.821, 9.131, 5.663], [3.919, 3.954, 6.093], [5.776, 3.847, 8.14], [0.394, 7.495, 5.995], [2.238, 0.575, 7.349], [6.264, 9.827, 5.48], [5.511, 7.767, 13.54], [7.304, 8.705, 6.108], [3.805, 1.897, 10.903], [0.731, 6.174, 9.414], [1.709, 4.359, 15.286], [8.701, 10.35, 9.548], [6.378, 5.814, 10.026], [1.938, 9.164, 12.5], [2.672, 4.794, 11.252], [7.601, 5.665, 6.19], [6.919, 4.729, 8.944], [7.592, 9.593, 10.596], [7.715, 8.024, 10.968], [7.612, 5.646, 7.813], [3.683, 5.877, 10.56], [9.173, 5.46, 5.744], [5.001, 6.819, 14.791], [2.057, 3.175, 7.732], [10.387, 9.056, 6.151], [0.625, 9.77, 10.251], [5.102, 0.3, 6.136], [6.911, 6.61, 11.314], [5.566, 8.991, 8.486], [1.366, 4.801, 10.232], [0.579, 9.829, 11.885], [0.452, 1.754, 13.62], [7.103, 7.134, 5.653], [6.346, 4.657, 16.574], [1.957, 2.213, 5.318], [9.997, 6.269, 16.571], [1.336, 4.87, 5.834], [6.121, 9.695, 9.838], [7.939, 5.821, 12.264], [3.147, 3.279, 11.496], [10.125, 6.591, 10.458], [2.833, 1.506, 9.662], [4.446, 9.006, 13.308], [1.473, 3.689, 17.355], [7.07, 9.732, 18.854], [1.251, 4.701, 19.074], [1.332, 7.36, 22.188], [1.24, 7.117, 19.947], [10.014, 4.674, 16.957], [8.332, 5.994, 23.663], [10.082, 4.694, 23.292], [4.834, 2.11, 22.191], [4.834, 5.991, 23.66], [9.955, 5.857, 19.644], [8.464, 1.642, 19.847], [3.155, 5.878, 19.363], [6.641, 6.608, 16.071], [6.58, 9.943, 23.29], [6.585, 4.698, 23.29], [3.222, 4.842, 17.406], [4.898, 3.439, 17.355], [6.58, 8.471, 21.898], [4.719, 2.344, 15.763], [1.331, 2.109, 22.192], [3.033, 7.442, 17.991], [1.331, 8.8, 23.713], [8.33, 0.741, 23.667], [6.383, 0.9, 19.668], [8.032, 9.486, 17.143], [10.08, 9.945, 23.291], [3.083, 3.22, 21.906], [10.082, 3.221, 21.904], [8.329, 8.8, 23.71], [4.835, 3.551, 23.717], [9.304, 9.327, 15.472], [7.042, 8.151, 13.919], [8.327, 6.986, 20.164], [4.802, 7.062, 20.072], [4.828, 0.741, 23.662], [10.082, 8.47, 21.9], [3.082, 8.472, 21.9], [6.556, 6.856, 18.034], [8.331, 7.359, 22.185], [1.161, 8.443, 18.068], [1.523, 9.784, 16.55], [4.831, 7.359, 22.186], [3.083, 4.694, 23.293], [0.022, 2.0, 17.659], [1.333, 5.99, 23.661], [4.697, 2.043, 20.102], [6.62, 5.707, 19.645], [6.354, 8.683, 16.412], [4.802, 10.055, 20.053], [3.205, 0.747, 19.497], [3.936, 10.354, 17.758], [8.333, 3.552, 23.717], [6.37, 2.303, 18.167], [10.079, 5.942, 21.705], [4.916, 4.671, 19.252], [8.332, 2.108, 22.192], [0.866, 6.996, 16.143], [1.331, 3.548, 23.72], [3.074, 0.693, 21.706], [5.557, 6.973, 12.14], [3.082, 5.944, 21.706], [10.078, 0.692, 21.707], [10.386, 0.413, 16.12], [4.831, 8.799, 23.714], [6.579, 0.693, 21.706], [10.373, 0.776, 19.548], [9.91, 9.831, 18.098], [1.329, 0.74, 23.665], [6.584, 5.943, 21.703], [6.585, 3.222, 21.903], [3.08, 9.946, 23.291], [9.126, 7.323, 13.444], [10.408, 5.651, 13.675], [7.154, 1.745, 9.891], [9.85, 7.111, 18.007], [1.542, 9.915, 19.431], [3.335, 0.786, 15.977], [7.972, 10.416, 13.851], [8.368, 2.966, 17.674], [2.856, 2.224, 17.727], [9.566, 4.594, 11.285], [2.93, 6.356, 15.736], [3.691, 8.583, 10.708], [8.249, 0.873, 16.664], [8.638, 6.572, 15.691], [8.326, 4.572, 19.25], [9.558, 1.442, 14.382], [1.391, 1.906, 20.091], [5.081, 8.625, 18.476]]}, "structure_after_r2SCAN": {"cell_angstrom": [10.5, 10.5, 29.0], "elements": "O O O O O O O O O O Si O O Si O Si O Si Si Si O O Si O Si Si O O O O O O O O O Si Si Si Si O O O O Si Si Si Si O O O O O O Si O Si Si Si O Si Si O O O Si O O O O O O O Hf O O Hf O O O Hf Hf O Hf O Hf Hf Hf Hf O Hf O O Hf O O O Hf Hf Hf O O O O O O O O O O O O Hf Hf O Hf Hf O O O Hf O O Hf O O O O O Hf O O O O O O Hf O O Hf O O O O Hf Y O Ca O O Y Ca Y O Ca Ca O O O O O O Y", "tags": "000000101001100110010111001110000001011111110011010100101011101010111111111211222211112211212122112222211112221211221211111121212122122122112222111111111111111111", "positions_angstrom": [[5.554, 1.892, 6.256], [6.562, 4.452, 5.748], [10.26, 9.547, 7.694], [0.335, 1.472, 8.812], [4.855, 10.169, 7.621], [3.696, 0.195, 5.28], [1.513, 1.824, 14.48], [0.95, 10.071, 5.367], [9.822, 9.472, 12.497], [6.982, 8.707, 7.722], [5.445, 3.518, 6.55], [0.556, 3.658, 12.843], [5.303, 2.391, 10.49], [2.313, 3.588, 6.184], [0.058, 5.784, 7.959], [3.477, 7.39, 9.681], [2.426, 5.47, 12.731], [0.138, 5.9, 6.345], [1.889, 1.726, 8.416], [3.48, 9.663, 11.948], [4.656, 7.613, 8.526], [1.982, 7.267, 9.043], [1.194, 4.942, 13.699], [7.995, 3.801, 9.701], [2.177, 0.62, 5.74], [10.296, 10.442, 9.022], [0.629, 1.213, 11.965], [3.732, 0.752, 11.852], [7.418, 0.196, 11.76], [8.821, 9.131, 5.663], [3.919, 3.954, 6.093], [5.776, 3.847, 8.14], [0.394, 7.495, 5.995], [2.238, 0.575, 7.349], [6.264, 9.827, 5.48], [5.569, 7.962, 13.363], [7.304, 8.705, 6.108], [3.832, 2.049, 10.842], [0.716, 6.276, 9.393], [1.708, 4.706, 15.209], [8.714, 10.357, 9.578], [6.328, 5.823, 9.971], [1.961, 9.451, 12.482], [2.685, 4.922, 11.201], [7.601, 5.665, 6.19], [6.919, 4.729, 8.944], [7.582, 9.615, 10.612], [7.73, 8.023, 10.937], [7.612, 5.646, 7.813], [3.674, 5.984, 10.473], [9.173, 5.46, 5.744], [5.12, 7.226, 14.744], [2.057, 3.175, 7.732], [10.387, 9.056, 6.151], [0.693, 9.799, 10.202], [5.102, 0.3, 6.136], [6.872, 6.601, 11.25], [5.566, 8.991, 8.486], [1.357, 4.925, 10.208], [0.615, 10.082, 11.81], [0.452, 2.099, 13.307], [7.103, 7.134, 5.653], [6.668, 5.443, 16.545], [1.957, 2.213, 5.318], [10.184, 7.096, 16.315], [1.336, 4.87, 5.834], [6.117, 9.689, 9.84], [7.926, 5.79, 12.136], [3.128, 3.399, 11.434], [10.126, 6.713, 10.464], [2.876, 1.554, 9.63], [4.518, 9.168, 13.106], [1.574, 4.457, 17.398], [7.18, 10.511, 18.621], [1.444, 5.617, 19.028], [1.497, 8.324, 21.866], [1.35, 8.088, 19.632], [10.217, 5.588, 16.98], [8.497, 6.959, 23.342], [10.247, 5.659, 22.971], [5.0, 3.075, 21.869], [5.0, 6.956, 23.338], [10.088, 6.756, 19.318], [8.607, 2.551, 19.539], [3.338, 6.782, 19.109], [6.913, 7.336, 15.792], [6.745, 10.908, 22.968], [6.75, 5.663, 22.969], [3.302, 5.637, 17.236], [5.058, 4.29, 17.176], [6.746, 9.436, 21.576], [4.704, 3.435, 15.486], [1.496, 3.074, 21.87], [3.227, 8.297, 17.721], [1.496, 9.764, 23.391], [8.495, 1.706, 23.346], [6.534, 1.72, 19.35], [8.34, 9.96, 17.137], [10.245, 10.91, 22.969], [3.248, 4.185, 21.585], [10.248, 4.186, 21.583], [8.494, 9.765, 23.388], [5.001, 4.516, 23.396], [9.603, 9.92, 15.463], [7.136, 8.255, 13.671], [8.506, 7.944, 19.836], [5.0, 7.996, 19.753], [4.994, 1.706, 23.341], [10.247, 9.435, 21.579], [3.247, 9.437, 21.579], [6.86, 7.85, 17.717], [8.497, 8.324, 21.864], [1.365, 9.33, 17.865], [1.716, 10.704, 16.438], [4.996, 8.324, 21.864], [3.248, 5.659, 22.971], [0.15, 2.824, 17.419], [1.498, 6.955, 23.339], [4.89, 2.953, 19.774], [6.802, 6.657, 19.334], [6.784, 9.486, 15.917], [4.935, 10.918, 19.741], [3.384, 1.639, 19.19], [4.214, 11.291, 17.396], [8.498, 4.516, 23.396], [6.501, 3.03, 17.794], [10.244, 6.907, 21.384], [5.096, 5.61, 18.981], [8.497, 3.073, 21.871], [1.092, 7.715, 15.908], [1.497, 4.513, 23.399], [3.24, 1.658, 21.384], [5.533, 7.021, 12.058], [3.247, 6.908, 21.385], [10.243, 1.657, 21.386], [10.46, 1.128, 15.92], [4.997, 9.764, 23.392], [6.744, 1.658, 21.385], [10.543, 1.665, 19.283], [10.131, 10.607, 18.048], [1.494, 1.705, 23.343], [6.749, 6.908, 21.381], [6.75, 4.186, 21.582], [3.246, 10.911, 22.969], [9.205, 7.462, 12.913], [10.542, 6.009, 13.557], [7.181, 1.773, 10.01], [9.886, 8.066, 17.65], [1.783, 10.834, 19.2], [3.404, 1.773, 15.726], [7.99, 10.575, 13.954], [8.472, 3.778, 17.48], [3.04, 3.053, 17.555], [9.575, 4.6, 11.174], [3.003, 6.863, 15.423], [3.608, 8.724, 10.619], [8.483, 1.448, 16.597], [8.882, 7.19, 15.332], [8.459, 5.463, 19.051], [9.559, 1.829, 14.064], [1.547, 2.868, 19.751], [5.204, 9.512, 18.108]]}, "run_times": ["melt and quench of 2 cells with the learned potential PET-MAD, 64 runs (162 atoms): 2,284 to 5,014 s each on 4 vCPUs (AMD EPYC, Intel Xeon).", "r²SCAN relaxation, 128 runs (162 atoms): 101 to 951 s each on 16 vCPUs (AMD EPYC, Intel Xeon).", "HSE06 single point, 4 runs (162 atoms): 421 to 576 s each on 16 vCPUs (AMD EPYC)."]}